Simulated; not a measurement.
{"material": "amorphous La₂Si₂O₇", "defect": "interstitial Na", "method": "These results are calculated by density functional theory, in the hybrid HSE06 unless a key names another functional. The film is modelled by 6 periodic cells, with no surface, which were chosen from 8 for a low energy, a wide gap and few dangling bonds. First the learned potential PET-MAD-S 1.6 quenched them from the melt at about 70 K/ps, with springs to keep hot anions from pairing. r²SCAN then aged each by keeping whichever of over 100 local disturbances lowered it, and r²SCAN+rVV10 relaxed it to zero stress. Plain r²SCAN then relaxed its atoms once more. Each site is a random hollow of a cell. The film only relaxes about the defect, and isn't melted or annealed with it, so an impurity that was there during growth may be bonded otherwise. The search can move the defect by a bond or more, and to another place at each charge. Our plane-wave PAW DFT code relaxed each charge at fixed volume and spin, first in r²SCAN (500 eV) from distorted starts and from the neighbouring charges' structures, and then in HSE06 (450 eV) from the best of those, at Γ. Spin–orbit coupling and zero-point motion are left out. Charged cells have Kumagai and Oba's correction, and vertical levels that of Gake et al., both in our own code, with the film's dielectric constants from perturbation theory in r²SCAN, at Γ in one to three of its cells.", "known_error": "In our tests, mostly on vacancies, H and main-group guests in oxides and nitrides, a site's thermodynamic level in HSE06 moved by 0.05 eV in VASP at the same structures (root mean square), by 0.2 in a cell four times as large, and by 0.2 with 60% more starts, which moved a mean of six sites by 0.1. Most hardly moved, and a few by 1 eV or more. Those starts moved HSE06's vertical levels by 0.4 eV, and formation energies in both HSE06 and r²SCAN by 0.2, apart from two sites in Si₃N₄. Where we compared them, HSE06's gaps of such cells lay from about 1.5 eV under measured ones (SiO₂ and AlN) to about 1 over (Nb₂O₅), so whether a level near an edge is in a real film's gap isn't settled.", "check_against_measurements": "In HSE06, eleven vertical levels in amorphous oxides were 0.9 eV from measured absorption, photoemission and detrapping energies (root mean square), which misses our bar of 0.6, though an absorption also has the attraction that these leave out. The error in a change was 1.2 eV, against 2.1 for predicting none. HSE06's thermodynamic levels in two silicate glasses failed against redox potentials in melts: under 80% of pairs were in order, and changes were worse than predicting none. A melt compensates each charge and these cells don't, and the errors follow the defect's charge, by about 1 eV for each unit.", "definitions": "A level is the Fermi level at which two relaxed charges are equal in energy, whatever barrier lies between them. A vertical level keeps the atoms of its first charge, and has no attraction between electron and hole. Each method's edges are its own highest filled and lowest empty levels of the same cell with nothing added. They can be tail states, and they and the film's own traps can lie on the miscoordinated atoms that a fast quench leaves. U is the level at which a charge gains an electron less that at which it loses one. It is given only at sites where every carrier is on or beside the defect, and the spin on the Na changes in both steps with no bond between anions made or broken, so its mean needn't be the difference of the mean levels. A carrier counts as spread if under about half of it lies in a sphere of 15 atoms' volume. So small a cell can't hold a shallow, hydrogen-like state. A state with no unpaired electron is spin-restricted. Each method has its own state of each charge, which is the lowest that it found, except that one with a spread carrier has to be 0.7 eV lower to count, and one with a carrier trapped elsewhere 0.5 eV. Charges that weren't tried can be lower, as the film itself can trap further carriers. A bond is any contact within 0.45 Å of the covalent radii's sum that no third atom bridges at over 80°. Formation energies have the Fermi level at the method's own valence edge, and exchange atoms with bcc Na. They leave out what the glass itself gained, where undoing the defect shows a gain. If the Na held all the change, its formal valence would be the charge. An atom's spin or share is that in its Voronoi cell.", "charges_tried": ["+1", "0"], "site": "1 of 6", "place_angstrom": [7.36, -0.04, 0.08], "the_host_cells_atoms_by_number_of_bonds_in_r2scan": {"La": {"6": 1, "7": 9, "8": 8, "9": 2}, "O": {"2": 4, "3": 41, "4": 25}, "Si": {"4": 20}}, "structure_before_relaxing_made_from_the_r2scan_host": {"lattice_angstrom": [[11.653, -0.298, -0.091], [-0.302, 11.568, 0.179], [-0.093, 0.178, 11.72]], "positions_angstrom": {"La1": [3.05, 7.36, 1.51], "La2": [6.47, 0.7, 4.07], "La3": [3.47, 11.09, 6.94], "La4": [6.36, 5.7, 11.92], "La5": [8.95, 8.42, 9.09], "La6": [4.01, 3.7, 6.88], "La7": [3.03, 3.12, 10.58], "La8": [7.84, 4.84, 3.77], "La9": [9.63, 1.43, 6.59], "La10": [5.71, 7.01, 6.27], "La11": [9.17, 8.69, 0.76], "La12": [8.57, 8.97, 4.64], "La13": [1.83, 1.69, 4.44], "La14": [5.5, 8.92, 10.52], "La15": [0.8, 5.25, 5.15], "La16": [1.0, 9.19, 10.08], "La17": [8.25, 2.03, 0.75], "La18": [0.55, 9.43, 4.1], "La19": [9.4, 4.16, 9.6], "La20": [11.39, 0.55, 10.9], "O21": [3.84, 5.47, 2.42], "O22": [8.76, 4.33, 6.16], "O23": [4.44, 1.96, 8.68], "O24": [2.73, 4.1, 4.5], "O25": [10.22, 10.45, 3.8], "O26": [8.05, 2.73, 8.0], "O27": [0.82, 5.03, 11.79], "O28": [10.61, 6.12, 10.33], "O29": [3.31, 9.56, 11.32], "O30": [4.71, 10.83, 9.09], "O31": [1.0, 10.98, 5.93], "O32": [3.72, 4.87, 9.14], "O33": [5.69, 11.17, 6.44], "O34": [7.97, -0.02, 8.05], "O35": [0.23, 3.85, 2.39], "O36": [10.78, 2.97, 7.98], "O37": [6.52, 0.99, 10.16], "O38": [7.56, 9.22, 2.39], "O39": [1.23, 7.6, 6.42], "O40": [7.45, 6.61, 2.19], "O41": [8.63, 6.14, 8.18], "O42": [8.06, 11.12, 5.7], "O43": [10.46, 9.49, 10.63], "O44": [6.14, 7.95, 4.11], "O45": [10.28, 7.98, 2.83], "O46": [1.17, 2.32, 9.37], "O47": [5.41, 7.98, 1.34], "O48": [3.39, 6.13, 6.46], "O49": [8.51, 0.49, 2.81], "O50": [10.4, 10.99, 7.6], "O51": [1.55, 3.96, 7.16], "O52": [1.65, 11.4, 3.25], "O53": [1.45, 2.31, 0.5], "O54": [10.66, 6.03, 1.2], "O55": [1.34, 11.13, 11.65], "O56": [3.66, 11.09, 1.59], "O57": [4.09, 11.18, 4.22], "O58": [7.81, 4.11, 11.17], "O59": [0.66, 1.55, 6.87], "O60": [7.17, 2.53, 5.49], "O61": [6.12, 1.41, 1.72], "O62": [10.69, 6.03, 6.61], "O63": [3.95, 0.71, 10.83], "O64": [10.16, -0.5, 1.01], "O65": [0.85, 6.93, 3.27], "O66": [4.82, 3.41, 0.33], "O67": [7.3, 9.07, 7.2], "O68": [8.18, 6.73, 5.61], "O69": [11.04, 1.25, 2.76], "O70": [9.22, 3.16, 2.77], "O71": [10.53, 2.89, 11.73], "O72": [5.28, 4.91, 4.62], "O73": [1.35, 10.97, 8.48], "O74": [6.67, 3.88, 2.0], "O75": [4.08, 6.75, 11.0], "O76": [11.21, 8.07, 8.29], "O77": [10.62, 8.46, 5.73], "O78": [5.19, 7.18, 8.74], "O79": [3.65, 8.7, 6.68], "O80": [7.6, 7.63, 10.94], "O81": [2.58, 7.3, 8.74], "O82": [3.49, 1.66, 5.88], "O83": [9.09, 1.1, 10.24], "O84": [4.41, 2.93, 3.01], "O85": [7.55, 10.25, 10.46], "O86": [6.26, 4.59, 7.09], "O87": [11.2, 2.86, 4.73], "O88": [2.76, 9.1, 3.09], "O89": [10.27, 5.47, 3.82], "O90": [0.98, 7.61, 11.83], "Si91": [9.04, 5.86, 6.67], "Si92": [5.41, 2.85, 1.72], "Si93": [0.38, 3.47, 0.78], "Si94": [0.31, 11.45, 7.35], "Si95": [5.01, 0.74, 9.56], "Si96": [6.53, 7.95, 2.53], "Si97": [10.01, -0.03, 2.56], "Si98": [7.11, 10.66, 6.96], "Si99": [7.39, 3.51, 6.77], "Si100": [7.89, 0.19, 9.69], "Si101": [11.33, 7.54, 6.81], "Si102": [3.9, 6.44, 9.42], "Si103": [0.68, 2.85, 7.93], "Si104": [2.75, 7.46, 7.09], "Si105": [-0.1, 6.41, 11.7], "Si106": [10.93, 6.48, 2.76], "Si107": [3.11, 10.69, 3.06], "Si108": [4.08, 4.46, 3.64], "Si109": [2.93, 11.05, 11.85], "Si110": [10.71, 2.8, 3.18], "Na111": [7.36, -0.04, 0.08]}}, "gap_in_hse06_ev": 6.17, "gap_in_r2scan_ev": 4.92, "levels": [{"charges": "+1/0", "above_valence_edge_in_hse06_ev": 5.42, "below_conduction_edge_in_hse06_ev": 0.74, "above_valence_edge_in_r2scan_ev": 4.59, "notes_on_hse06": ["Here a carrier lies mainly on the film's atoms beyond the defect's first neighbours at charge 0, in a trap that the film has anyway or that the defect made."]}], "states_in_hse06": [{"charge": "+1", "unpaired_electrons": 0, "lowest_of_the_charges_tried_at_fermi_levels": "below 5.42 eV", "formation_energy_in_r2scan_ev": -4.21, "correction_included_in_hse06_ev": 0.21, "bonds_of_the_added_Na": "O at 2.26, O at 2.33, O at 2.38, O at 2.74 Å", "unpaired_electrons_tried_in_either_method": [0], "starts": {"HSE06": 1, "r²SCAN": 8}, "largest_force_ev_per_angstrom": 0.037, "relaxed_positions_of_atoms_that_moved_over_0.15_angstrom": {"La2": [6.48, 0.86, 4.18], "La14": [5.46, 8.86, 10.33], "La17": [8.32, 2.2, 0.76], "O28": [10.77, 6.09, 10.33], "O33": [5.67, 11.32, 6.51], "O49": [8.42, 0.4, 2.71], "O52": [1.86, 11.44, 3.36], "O56": [3.7, 10.95, 1.51], "O57": [4.44, 10.99, 4.01], "O85": [7.42, 10.29, 10.58], "Na111": [6.38, -0.78, 1.32]}}, {"charge": "0", "unpaired_electrons": 1, "carriers": "some trapped elsewhere in the film", "lowest_of_the_charges_tried_at_fermi_levels": "above 5.42 eV", "formation_energy_in_r2scan_ev": 0.38, "bonds_of_the_added_Na": "O at 2.31, O at 2.32, O at 2.34, O at 2.72 Å", "atoms_with_most_spin": [{"atom": "La5", "spin": 0.4, "from_the_added_atom_angstrom": 5.6, "bonds": "O at 2.43, O at 2.49, O at 2.50, O at 2.56, O at 2.77, O at 2.79, O at 3.06 Å"}, {"atom": "La11", "spin": 0.16, "from_the_added_atom_angstrom": 3.7, "bonds": "O at 2.42, O at 2.43, O at 2.50, O at 2.52, O at 2.56, O at 2.69, O at 3.08, O at 3.12 Å"}], "other_minima": [{"uncorrected_energy_over_this_in_hse06_ev": 0.22, "unpaired_electrons": 1}], "unpaired_electrons_tried_in_either_method": [1], "starts": {"HSE06": 2, "r²SCAN": 15}, "largest_force_ev_per_angstrom": 0.027, "relaxed_positions_of_atoms_that_moved_over_0.15_angstrom": {"La2": [6.54, 0.74, 4.2], "La5": [9.08, 8.32, 9.15], "La9": [9.62, 1.32, 6.71], "La14": [5.54, 8.81, 10.06], "La17": [8.31, 2.22, 0.8], "O28": [10.55, 6.26, 10.33], "O29": [3.39, 9.55, 11.18], "O32": [3.55, 4.77, 9.16], "O33": [5.72, 11.38, 6.57], "O34": [8.03, -0.07, 8.2], "O42": [8.02, 10.88, 5.88], "O43": [10.57, 9.68, 10.63], "O52": [1.86, 11.46, 3.28], "O56": [3.8, 10.93, 1.54], "O57": [4.34, 11.01, 4.14], "O67": [6.88, 9.09, 7.65], "O77": [10.73, 8.46, 5.61], "O78": [5.12, 6.93, 8.62], "O80": [7.36, 7.6, 10.89], "O85": [7.42, 10.33, 10.74], "Si98": [7.01, 10.62, 7.15], "Na111": [6.42, -0.81, 1.1]}}]}